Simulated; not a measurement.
{"formula": "WS2", "space_group": "P6_3/mmc", "property": "point defect", "of": {"defect": "C on S's site"}, "method": {"name": "HSE06 supercell at one k-point, with the atoms relaxed from where r²SCAN+rVV10 left them after a search in PBEsol, and corrected for its size, with r²SCAN+rVV10's changes of energy in a larger supercell of 114 atoms", "program": "VASP 6.6.1, with our DFT code for the band gap and the permittivities, and pydefect 0.10.1 for the correction", "known_error": "This sort of defect wasn't checked systematically, but donors' levels deeper than 0.1 eV were 0.3 eV from measured ones on average, and anion vacancies' 0.5 eV; those tests had no larger supercell and no relaxation in the hybrid. This method failed a later check on impurities of many sorts, though it would have passed without the cases in Ge. It missed 11 of 52 measured levels, and we allowed at most a fifth. With each missed one put at a band edge, it was off by 17% of the gap on average, and a guess of mid-gap by 24%. That leaves out 54 more, which it hadn't settled or hadn't been run for. Of the 33 in hosts other than Ge it missed 2, and was off by 9%, against that guess's 24%."}, "notes": ["Charges from 0 to −2 were calculated, in a supercell of 54 atoms whose images lie 9.5 Å apart. There, at one mean-value k-point, away from Γ, VASP relaxed nine defect structures with PBEsol, and then, with r²SCAN+rVV10, the best at each charge that the defect held. A relaxation stops, often at its first step in the second functional, once it is predicted to gain under 4 meV more in the first or 8 meV in the second, and that gain is counted. One that runs out of steps may have up to 50 meV left. The size correction (after Kumagai and Oba) uses a static permittivity of 5.4 to 13.3 by axis.", "Only the nearest neighbours are listed, so longer bonds may be left out.", "The remaining notes are on the crystal's structure and ground state.", "The gap in r²SCAN+rVV10 is typically 20 to 30% too narrow, by our tests."], "values": {"host_band_gap_eV": 1.59, "stable_charges": [0, -1], "further_charges_may_be_stable": true, "transition_levels": [{"charges": "0/-1", "above_valence_band_eV": 0.71, "below_conduction_band_eV": 0.87}], "capture_of_a_carrier": {"charge_before": 0, "captures": "electron", "zero_phonon_line_eV": 0.87, "relaxation_energy_eV": 0.08, "mean_phonon_energy_meV": 65, "huang_rhys_factor": 1.3, "classical_barrier_to_nonradiative_capture_eV": 1.88, "emission_peak_if_radiative_eV": 0.79, "emission_width_at_300_K_eV": 0.19}}, "structure": {"cell": {"a": 3.17, "c": 12.492}, "sites": [["W", "2c", "1/3", "2/3", 0.25], ["S", "4f", "1/3", "2/3", 0.6249]], "relaxed_in": "r²SCAN+rVV10", "starting_structure": "a measured one from the Crystallography Open Database"}, "ground_state": {"method": "r²SCAN+rVV10", "program": "our DFT code", "energy_above_hull_meV_per_atom": 0, "magnetic_order": "none"}, "notes_on_the_results": {"notes": ["VASP then relaxed the perfect cell and three of the defect's structures in HSE06, on the same lattice but without dispersion forces. The perfect cell's atoms moved by up to 0.02 Å, which gained 0.14 eV, and the defect's structures were given the same moves beforehand. The valence-band top is the perfect cell's highest level, moved by r²SCAN's step from its k-point to the true top. The gap of 1.59 eV is HSE06's by our DFT code on r²SCAN's structure, plus the 0.01 eV by which relaxing widened it at the cell's k-point. These values leave out spin–orbit coupling, which narrows the ground state's gap by 0.05 eV.", "With r²SCAN+rVV10, VASP also relaxed the states that are stable or nearly so in a larger supercell, of 114 atoms whose images lie 13.8 Å apart, and corrected them likewise. That changed their energies by +0.04 eV at 0 and −0.06 eV at −1. HSE06 wasn't run in that cell, and its energies at those charges are given the same changes.", "As the Fermi level rises through the gap, the defect's charge goes from 0 to −1. (0/−1) lies 0.71 eV above the valence-band top and 0.87 eV below the conduction-band bottom. No positive state was found to be stable in the gap.", "Counting from the valence-band top, the study from r²SCAN+rVV10's energies, in HSE06's gap of 1.58 eV on r²SCAN's structure, has (0/−1) at 0.66 eV.", "At a charge of −1, with one unpaired electron and 46% of the atoms' spin on one C and one W, it has 3 W at 2.04 Å, where S had 3 W at 2.39 Å, and lies 0.5 Å off the site. At a charge of 0, it has 3 W at 2.02 Å, where S had 3 W at 2.39 Å, and lies 0.6 Å off the site.", "The defect's own relaxation in HSE06 gained 0.00 eV at 0, 0.00 eV at −1 and 0.01 eV at −2.", "At a charge of 0 the defect can capture an electron from the conduction-band bottom, which frees 0.87 eV. The atoms then move, by 1.1 amu^½ Å in mass-weighted distance, and give 0.08 eV to phonons, so the emission peaks at 0.79 eV. By the forces that set off that motion, the phonons' mean energy is 65 meV, and so the Huang–Rhys factor is 1.3. That makes the band 0.17 eV wide at half its height in the cold, and 0.19 eV at 300 K. The two states' parabolas cross 1.9 eV up, which is the classical barrier to capture without light. Any error in HSE06's gap passes into these energies. Stiff modes rule the phonons' mean energy, so the Huang–Rhys factor is a lower bound. In our one test, HSE06 put the emission of C in GaN 0.6 eV too low.", "No run was made at a positive charge, since the search stops where PBEsol shows no level of the defect's own for more holes, so such a state isn't ruled out.", "The functionals r²SCAN+rVV10, HSE06 and DD-RSH-CAM agree that this defect can turn negative (an acceptor level), and that it is stable at a charge of 0 and −1. A level counts here however deep it is, and needn't dope the crystal. Further charges may be stable in each. The one level that can be compared is (0/−1): r²SCAN+rVV10, HSE06 and DD-RSH-CAM put it 42%, 45% and 47% of the way up their gaps, and differ by 5% of the gap. These results aren't independent: each hybrid starts from r²SCAN+rVV10's structures and spins and tries no other charge, and r²SCAN+rVV10 takes HSE06's band edges.", "Across a series of dopants on S's site in this crystal, r²SCAN+rVV10 and HSE06 agree on the trend of the levels that both give as values. Among 6 dopants, 13 pairs of those levels have the same charges and lie at least 5% of the gap apart in some functional, and both put 13 of these pairs in the same order. That leaves out any level that one of them doesn't settle, on which they may agree less. On whether a dopant can turn positive, negative, both or neither anywhere in the gap, they agree for 9 of the 9 whose stable charges both give. DD-RSH-CAM has too few of those levels to be compared."]}, "run_times": {"this_property": ["Our DFT code, r²SCAN single point, 2 runs (6 atoms): 5 s (98 k-points) and 5 s (432 k-points) on 4 vCPUs (AMD EPYC).", "Our DFT code, r²SCAN single point with band energies, 4 runs (6 atoms): from 4 s (98 k-points, bands at 7 k-points) to 5 s (98 k-points, bands at 21 k-points) on 4 vCPUs (AMD EPYC), summing to 18 s.", "Our DFT code, HSE06 single point with band energies (6 atoms, 243 k-points, bands at 4 k-points): 33 s on 16 vCPUs (AMD EPYC).", "Our DFT code, r²SCAN DFPT Γ-point phonons, permittivity and Born charges with their ground state (6 atoms, 243 k-points, further k-points of its own for the field's response): 18 s on 16 vCPUs (AMD EPYC).", "pydefect, finite-size charge corrections, 11 runs: 2 to 3 s each on 4 vCPUs (AMD EPYC), summing to 25 s.", "Its runs, timed or not, include those on the perfect crystal, and the semilocal search for the defect's structures."]}}